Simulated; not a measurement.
{"formula": "CaZrB4", "space_group": "P6/mmm", "property": "plasma frequency and Fermi velocity", "method": {"name": "r²SCAN", "program": "The DFT code and BoltzTraP2 26.3.1", "known_error": "In our tests on 28 metals, its plasma frequencies missed the measured ones by 13% in the median and were mostly too high, most of all in the magnets Fe and FeSn, at 1.7 and 2.6 times the measured."}, "notes": ["BoltzTraP2 interpolated the bands from 220 irreducible k-points. The sums over the Fermi surface are at 300 K, without spin–orbit coupling. The plasma frequency is Drude's, unscreened. All electrons are taken to have one mean free path λ, which isn't calculated. Correlations that make electrons heavier are left out."], "values": {"plasma_frequency_eV": 4.29, "rms_fermi_velocity_1e5_m_per_s": 5.26, "resistivity_times_mean_free_path_1e-16_ohm_m2": 15.7, "lowest_plasma_frequency_eV": 3.66, "highest_plasma_frequency_eV": 4.58, "resistivity_times_mean_free_path_along_best_axis_1e-16_ohm_m2": 14.0, "resistivity_times_mean_free_path_along_worst_axis_1e-16_ohm_m2": 20.3}, "structure": {"cell": {"a": 3.2, "c": 7.59}, "sites": [["Ca", "1a", 0, 0, 0], ["Zr", "1b", 0, 0, 0.5], ["B", "4h", "1/3", "2/3", 0.2711]], "relaxed_in": "r²SCAN", "starting_structure": "a calculated one from the Open Quantum Materials Database"}, "ground_state": {"method": "r²SCAN", "program": "dft", "energy_above_hull_meV_per_atom": 83, "magnetic_order": "none"}, "notes_on_the_results": {"notes": ["The plasma frequency is 4.58 eV in the ab plane and 3.66 along c, with a root mean square of 4.29. On their own k-mesh, these sums have 0.29 states per eV and atom at the Fermi level.", "The resistivity times λ is 14.0 × 10⁻¹⁶ Ω m² in the ab plane and 20.3 along c, with a harmonic mean of 15.7."]}, "run_times": {"this_property": ["r²SCAN single point with band energies, 3 runs (6 atoms, 864 k-points): from 7 s (bands at 108 k-points) to 13 s (bands at 320 k-points) on 4 vCPUs (Intel Xeon), summing to 28 s.", "BoltzTraP2, band interpolation and Boltzmann transport, 2 runs (6 atoms, 4 bands): 8 s (220 irreducible k-points) and 9 s (108 irreducible k-points) on 4 vCPUs (Intel Xeon).", "Together these used 3.0 vCPU-minutes."]}}